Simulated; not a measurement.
{"series": "Ions by the loss of X from IrClX, in the gas", "what_changes": "the ligand X", "about": "These values are gathered from the members' own records, and the series may have further members that aren't given here. A pair of members is compared in the methods that have both. The methods disagree on it if two put it in opposite orders, each by more than any stated margin, and it's otherwise too close to tell if one is within that margin. Signs are counted likewise. A percentage is null where the mean size is within the margin. Agreement between methods doesn't show that they're right.", "quantities": [{"quantity": "the threshold at 0 K of dissociative attachment, with the electron on what is lost, in eV", "methods_and_checks": ["A threshold is the least energy that an electron has to bring for the parts at rest, with no barrier or resonance calculated, and a negative one means that the step gives out energy. Single points in PySCF, in a triple-zeta basis with diffuse functions (quadruple zeta for CCSD(T)), on ωB97X-D3(BJ) structures, with a shared spin–orbit shift and, unless the value is vertical, zero-point energy. A member may never have been made. Each ion has the lowest form that any start reached. Other isomers weren't searched for, and may lie lower. Thresholds of attachment aren't checked against measurements."], "members": [{"member": "e⁻ + IrHCl → IrCl + H⁻ (X = H)", "ωB97M-V": 2.06, "PBE0-D3(BJ)": 2.27, "r²SCAN-D4": 2.22, "B2GP-PLYP-D3(BJ)": 2.31, "CCSD(T)": 2.2}, {"member": "e⁻ + IrMeCl → IrCl + CH3⁻ (X = Me)", "note": "The quartet of IrMeCl lies too close to its doublet to be sure of its spin.", "ωB97M-V": 2.55, "PBE0-D3(BJ)": 2.76, "r²SCAN-D4": 2.76, "B2GP-PLYP-D3(BJ)": 2.73, "CCSD(T)": 2.63}, {"member": "e⁻ + IrFCl → IrCl + F⁻ (X = F)", "ωB97M-V": 1.29, "PBE0-D3(BJ)": 1.38, "r²SCAN-D4": 1.59, "B2GP-PLYP-D3(BJ)": 1.23, "CCSD(T)": 1.34}, {"member": "e⁻ + IrCl2 → IrCl + Cl⁻ (X = Cl)", "ωB97M-V": 0.33, "PBE0-D3(BJ)": 0.5, "r²SCAN-D4": 0.61, "B2GP-PLYP-D3(BJ)": 0.4, "CCSD(T)": 0.44}, {"member": "e⁻ + IrClBr → IrCl + Br⁻ (X = Br)", "ωB97M-V": 0.08, "PBE0-D3(BJ)": 0.26, "r²SCAN-D4": 0.36, "B2GP-PLYP-D3(BJ)": 0.19, "CCSD(T)": 0.19}, {"member": "e⁻ + IrCl(NH2) → IrCl + NH2⁻ (X = NH2, amido)", "note": "The quartet of IrCl(NH2) lies too close to its doublet to be sure of its spin. In the reference determinant of CCSD(T), IrCl(NH2) is a mixture of spins (⟨S²⟩ is 0.91, against 0.75 for a pure doublet), which makes CCSD(T) and B2GP-PLYP-D3(BJ) less sure.", "ωB97M-V": 2.7, "PBE0-D3(BJ)": 2.92, "r²SCAN-D4": 3.05, "B2GP-PLYP-D3(BJ)": 2.77, "CCSD(T)": 2.83}, {"member": "e⁻ + IrCl(OH) → IrCl + OH⁻ (X = OH, hydroxo)", "ωB97M-V": 2.07, "PBE0-D3(BJ)": 2.22, "r²SCAN-D4": 2.37, "B2GP-PLYP-D3(BJ)": 2.06, "CCSD(T)": 2.09}], "agreement": {"margin": 0.05, "all methods": {"on_each_member's_sign": {"agree": 7, "disagree": 0}, "on_each_pair's_order": {"agree": 19, "disagree": 1, "too_close_to_tell": 1}}, "PBE0-D3(BJ) against ωB97M-V": {"on_each_member's_sign": {"agree": 7, "disagree": 0}, "on_each_pair's_order": {"agree": 20, "disagree": 0, "too_close_to_tell": 1}, "mean_difference": 0.176, "mean_absolute_difference_as_percent_of_the_mean_size": 11.1, "mean_absolute_difference_in_changes_between_members_as_percent_of_their_mean_size": 4.2}, "r²SCAN-D4 against ωB97M-V": {"on_each_member's_sign": {"agree": 7, "disagree": 0}, "on_each_pair's_order": {"agree": 20, "disagree": 0, "too_close_to_tell": 1}, "mean_difference": 0.269, "mean_absolute_difference_as_percent_of_the_mean_size": 17.0, "mean_absolute_difference_in_changes_between_members_as_percent_of_their_mean_size": 5.9}, "B2GP-PLYP-D3(BJ) against ωB97M-V": {"on_each_member's_sign": {"agree": 7, "disagree": 0}, "on_each_pair's_order": {"agree": 19, "disagree": 0, "too_close_to_tell": 2}, "mean_difference": 0.0871, "mean_absolute_difference_as_percent_of_the_mean_size": 6.8, "mean_absolute_difference_in_changes_between_members_as_percent_of_their_mean_size": 10.3}, "CCSD(T) against ωB97M-V": {"on_each_member's_sign": {"agree": 7, "disagree": 0}, "on_each_pair's_order": {"agree": 20, "disagree": 0, "too_close_to_tell": 1}, "mean_difference": 0.0914, "mean_absolute_difference_as_percent_of_the_mean_size": 5.8, "mean_absolute_difference_in_changes_between_members_as_percent_of_their_mean_size": 4.2}}}, {"quantity": "the threshold at 0 K of dissociative ionisation, in eV", "methods_and_checks": ["A threshold is the least energy that an electron has to bring for the parts at rest, with no barrier or resonance calculated, and a negative one means that the step gives out energy. Single points in PySCF, in a triple-zeta basis with diffuse functions (quadruple zeta for CCSD(T)), on ωB97X-D3(BJ) structures, with a shared spin–orbit shift and, unless the value is vertical, zero-point energy. A member may never have been made. Each ion has the lowest form that any start reached. Other isomers weren't searched for, and may lie lower. The check that follows covers only the members that are marked as within it. On 16 measured thresholds of dissociative ionisation (of halomethanes, three hydrides and three carbonyls), ωB97M-V is off by a mean of 0.25 eV (2.1%), which passes the limit of 3% that was set beforehand, as do its trends."], "members": [{"member": "e⁻ + IrHCl → IrCl⁺ + H + 2 e⁻ (X = H)", "ωB97M-V": 11.85, "PBE0-D3(BJ)": 11.82, "r²SCAN-D4": 11.94, "B2GP-PLYP-D3(BJ)": 11.91, "CCSD(T)": 11.95}, {"member": "e⁻ + IrMeCl → IrCl⁺ + CH3 + 2 e⁻ (X = Me)", "note": "The quartet of IrMeCl lies too close to its doublet to be sure of its spin.", "ωB97M-V": 11.62, "PBE0-D3(BJ)": 11.65, "r²SCAN-D4": 11.68, "B2GP-PLYP-D3(BJ)": 11.77, "CCSD(T)": 11.71}, {"member": "e⁻ + IrFCl → IrCl⁺ + F + 2 e⁻ (X = F)", "ωB97M-V": 13.65, "PBE0-D3(BJ)": 13.56, "r²SCAN-D4": 13.93, "B2GP-PLYP-D3(BJ)": 13.68, "CCSD(T)": 13.72}, {"member": "e⁻ + IrCl2 → IrCl⁺ + Cl + 2 e⁻ (X = Cl)", "ωB97M-V": 12.94, "PBE0-D3(BJ)": 12.98, "r²SCAN-D4": 13.23, "B2GP-PLYP-D3(BJ)": 13.0, "CCSD(T)": 12.99}, {"member": "e⁻ + IrClBr → IrCl⁺ + Br + 2 e⁻ (X = Br)", "note": "The spin–orbit shift, which is only rough for a transition metal's ions, is 0.38 eV for this value.", "ωB97M-V": 12.34, "PBE0-D3(BJ)": 12.49, "r²SCAN-D4": 12.74, "B2GP-PLYP-D3(BJ)": 12.51, "CCSD(T)": 12.48}, {"member": "e⁻ + IrCl(NH2) → IrCl⁺ + NH2 + 2 e⁻ (X = NH2, amido)", "note": "The quartet of IrCl(NH2) lies too close to its doublet to be sure of its spin. In the reference determinant of CCSD(T), IrCl(NH2) is a mixture of spins (⟨S²⟩ is 0.91, against 0.75 for a pure doublet), which makes CCSD(T) and B2GP-PLYP-D3(BJ) less sure.", "ωB97M-V": 12.39, "PBE0-D3(BJ)": 12.43, "r²SCAN-D4": 12.63, "B2GP-PLYP-D3(BJ)": 12.51, "CCSD(T)": 12.58}, {"member": "e⁻ + IrCl(OH) → IrCl⁺ + OH + 2 e⁻ (X = OH, hydroxo)", "ωB97M-V": 12.8, "PBE0-D3(BJ)": 12.77, "r²SCAN-D4": 13.03, "B2GP-PLYP-D3(BJ)": 12.89, "CCSD(T)": 12.89}], "agreement": {"margin": 0.05, "all methods": {"on_each_member's_sign": {"agree": 7, "disagree": 0}, "on_each_pair's_order": {"agree": 20, "disagree": 1}}, "PBE0-D3(BJ) against ωB97M-V": {"on_each_member's_sign": {"agree": 7, "disagree": 0}, "on_each_pair's_order": {"agree": 20, "disagree": 0, "too_close_to_tell": 1}, "mean_difference": 0.0157, "mean_absolute_difference_as_percent_of_the_mean_size": 0.5, "mean_absolute_difference_in_changes_between_members_as_percent_of_their_mean_size": 10.7}, "r²SCAN-D4 against ωB97M-V": {"on_each_member's_sign": {"agree": 7, "disagree": 0}, "on_each_pair's_order": {"agree": 20, "disagree": 0, "too_close_to_tell": 1}, "mean_difference": 0.227, "mean_absolute_difference_as_percent_of_the_mean_size": 1.8, "mean_absolute_difference_in_changes_between_members_as_percent_of_their_mean_size": 16.8}, "B2GP-PLYP-D3(BJ) against ωB97M-V": {"on_each_member's_sign": {"agree": 7, "disagree": 0}, "on_each_pair's_order": {"agree": 20, "disagree": 0, "too_close_to_tell": 1}, "mean_difference": 0.0971, "mean_absolute_difference_as_percent_of_the_mean_size": 0.8, "mean_absolute_difference_in_changes_between_members_as_percent_of_their_mean_size": 7.6}, "CCSD(T) against ωB97M-V": {"on_each_member's_sign": {"agree": 7, "disagree": 0}, "on_each_pair's_order": {"agree": 20, "disagree": 0, "too_close_to_tell": 1}, "mean_difference": 0.104, "mean_absolute_difference_as_percent_of_the_mean_size": 0.8, "mean_absolute_difference_in_changes_between_members_as_percent_of_their_mean_size": 6.5}}}, {"quantity": "the threshold at 0 K of dissociative attachment, with the electron on what remains, in eV", "methods_and_checks": ["A threshold is the least energy that an electron has to bring for the parts at rest, with no barrier or resonance calculated, and a negative one means that the step gives out energy. Single points in PySCF, in a triple-zeta basis with diffuse functions (quadruple zeta for CCSD(T)), on ωB97X-D3(BJ) structures, with a shared spin–orbit shift and, unless the value is vertical, zero-point energy. A member may never have been made. Each ion has the lowest form that any start reached. Other isomers weren't searched for, and may lie lower. Thresholds of attachment aren't checked against measurements."], "members": [{"member": "e⁻ + IrHCl → IrCl⁻ + H (X = H)", "note": "The doublet of IrCl⁻ lies too close to its quartet to be sure of its spin.", "ωB97M-V": 1.07, "PBE0-D3(BJ)": 1.01, "r²SCAN-D4": 0.95, "B2GP-PLYP-D3(BJ)": 0.95, "CCSD(T)": 0.93}, {"member": "e⁻ + IrMeCl → IrCl⁻ + CH3 (X = Me)", "note": "The quartet of IrMeCl lies too close to its doublet to be sure of its spin. The doublet of IrCl⁻ lies too close to its quartet to be sure of its spin.", "ωB97M-V": 0.84, "PBE0-D3(BJ)": 0.84, "r²SCAN-D4": 0.68, "B2GP-PLYP-D3(BJ)": 0.81, "CCSD(T)": 0.69}, {"member": "e⁻ + IrFCl → IrCl⁻ + F (X = F)", "note": "The doublet of IrCl⁻ lies too close to its quartet to be sure of its spin.", "ωB97M-V": 2.87, "PBE0-D3(BJ)": 2.76, "r²SCAN-D4": 2.93, "B2GP-PLYP-D3(BJ)": 2.71, "CCSD(T)": 2.69}, {"member": "e⁻ + IrCl2 → IrCl⁻ + Cl (X = Cl)", "note": "The doublet of IrCl⁻ lies too close to its quartet to be sure of its spin.", "ωB97M-V": 2.16, "PBE0-D3(BJ)": 2.18, "r²SCAN-D4": 2.24, "B2GP-PLYP-D3(BJ)": 2.03, "CCSD(T)": 1.97}, {"member": "e⁻ + IrClBr → IrCl⁻ + Br (X = Br)", "note": "The doublet of IrCl⁻ lies too close to its quartet to be sure of its spin.", "ωB97M-V": 1.56, "PBE0-D3(BJ)": 1.68, "r²SCAN-D4": 1.74, "B2GP-PLYP-D3(BJ)": 1.55, "CCSD(T)": 1.46}, {"member": "e⁻ + IrCl(NH2) → IrCl⁻ + NH2 (X = NH2, amido)", "note": "The quartet of IrCl(NH2) lies too close to its doublet to be sure of its spin. In the reference determinant of CCSD(T), IrCl(NH2) is a mixture of spins (⟨S²⟩ is 0.91, against 0.75 for a pure doublet), which makes CCSD(T) and B2GP-PLYP-D3(BJ) less sure. Its own record has more doubts.", "ωB97M-V": 1.61, "PBE0-D3(BJ)": 1.62, "r²SCAN-D4": 1.64, "B2GP-PLYP-D3(BJ)": 1.55, "CCSD(T)": 1.56}, {"member": "e⁻ + IrCl(OH) → IrCl⁻ + OH (X = OH, hydroxo)", "note": "The doublet of IrCl⁻ lies too close to its quartet to be sure of its spin.", "ωB97M-V": 2.02, "PBE0-D3(BJ)": 1.96, "r²SCAN-D4": 2.04, "B2GP-PLYP-D3(BJ)": 1.93, "CCSD(T)": 1.87}], "agreement": {"margin": 0.05, "all methods": {"on_each_member's_sign": {"agree": 7, "disagree": 0}, "on_each_pair's_order": {"agree": 20, "disagree": 1}}, "PBE0-D3(BJ) against ωB97M-V": {"on_each_member's_sign": {"agree": 7, "disagree": 0}, "on_each_pair's_order": {"agree": 20, "disagree": 0, "too_close_to_tell": 1}, "mean_difference": -0.0114, "mean_absolute_difference_as_percent_of_the_mean_size": 3.1, "mean_absolute_difference_in_changes_between_members_as_percent_of_their_mean_size": 10.5}, "r²SCAN-D4 against ωB97M-V": {"on_each_member's_sign": {"agree": 7, "disagree": 0}, "on_each_pair's_order": {"agree": 20, "disagree": 0, "too_close_to_tell": 1}, "mean_difference": 0.0129, "mean_absolute_difference_as_percent_of_the_mean_size": 5.4, "mean_absolute_difference_in_changes_between_members_as_percent_of_their_mean_size": 16.7}, "B2GP-PLYP-D3(BJ) against ωB97M-V": {"on_each_member's_sign": {"agree": 7, "disagree": 0}, "on_each_pair's_order": {"agree": 20, "disagree": 0, "too_close_to_tell": 1}, "mean_difference": -0.0857, "mean_absolute_difference_as_percent_of_the_mean_size": 4.9, "mean_absolute_difference_in_changes_between_members_as_percent_of_their_mean_size": 8.1}, "CCSD(T) against ωB97M-V": {"on_each_member's_sign": {"agree": 7, "disagree": 0}, "on_each_pair's_order": {"agree": 20, "disagree": 0, "too_close_to_tell": 1}, "mean_difference": -0.137, "mean_absolute_difference_as_percent_of_the_mean_size": 7.9, "mean_absolute_difference_in_changes_between_members_as_percent_of_their_mean_size": 6.8}}}]}